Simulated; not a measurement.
{"formula": "SiC", "space_group": "P6_3mc", "property": "surface energy and band edges", "of": {"face": "(0 0 0 1)", "terminations": ["C, with Si at 0.63 Å beneath it as cut", "Si, with C at 0.63 Å beneath it as cut"]}, "method": {"name": "r²SCAN on a slab", "program": "dft"}, "notes": ["The cut breaks 12.2 Si–C (1.89 Å) bonds per nm², for the two new faces together.", "The slab's two sides differ, so its energy and stress are their means, and any pair of numbers is in the order of the terminations.", "The slab is bare and stoichiometric. A learned potential (PET-OMat) chose its cut.", "The remaining notes are on the crystal's structure and ground state.", "The gap in r²SCAN is typically 20 to 30% too narrow, by our tests."], "caution": "Some of these results are doubtful; see the notes after them.", "values": {"mean_surface_energy_J_per_m2": null, "ionisation_energy_eV": null, "electron_affinity_eV": null}, "structure": {"cell": {"a": 3.078, "c": 40.289}, "sites": [["Si", "2a", 0, 0, 0], ["Si", "2a", 0, 0, 0.125], ["Si", "2a", 0, 0, 0.2501], ["Si", "2b", "1/3", "2/3", 0.0625], ["Si", "2b", "1/3", "2/3", 0.3125], ["Si", "2b", "1/3", "2/3", 0.4376], ["Si", "2b", "1/3", "2/3", 0.6876], ["Si", "2b", "1/3", "2/3", 0.8751], ["C", "2a", 0, 0, 0.0469], ["C", "2a", 0, 0, 0.1719], ["C", "2a", 0, 0, 0.297], ["C", "2b", "1/3", "2/3", 0.1095], ["C", "2b", "1/3", "2/3", 0.3594], ["C", "2b", "1/3", "2/3", 0.4844], ["C", "2b", "1/3", "2/3", 0.7346], ["C", "2b", "1/3", "2/3", 0.9221]], "relaxed_in": "r²SCAN", "starting_structure": "a calculated one from the Materials Project", "slab": {"atoms": 64, "thickness_A": 80.6, "surface_cell": {"a": 3.08, "b": 3.08, "gamma": 120.0}}}, "ground_state": {"method": "r²SCAN", "program": "dft", "energy_above_hull_meV_per_atom": 0, "magnetic_order": "none"}, "notes_on_the_results": {"notes": ["As cut, the slab has an electric field inside, from a polar cut or from charge that passes between its sides, and it wasn't relaxed. Another termination of this face needn't have one. Such a field tilts a slab's levels, and makes its energy depend on its thickness. So its figures are unreliable, and none is given as a value.", "The remaining notes are on the crystal's structure and ground state.", "One structure of this formula that might lie lower, SiC (a second form in space group R3m, with 98 atoms in its primitive cell), went uncalculated, so the energy above the hull may be too low."], "on_the_method": {"known_error": "None applies, since it gives no value."}}, "run_times": {"this_property": ["The learned potential PET-OMat, first guess at the structure, which DFT may not use (32 atoms): 14 s on 4 vCPUs (AMD EPYC).", "The learned potential PET-OMat, screening and relaxations of candidate slabs, 5 runs: from 88 s (at most 128 atoms, 1 face) to 5.0 min (at most 200 atoms, 1 face) on 16 vCPUs, summing to 16 min.", "r²SCAN relaxation in a fixed cell, 9 runs (cell with vacuum): from 1.8 min (128 atoms, 6 k-points, 7 steps) to 9.8 min (192 atoms, 12 k-points, 7 steps) on 16 vCPUs (AMD EPYC), summing to 41 min.", "r²SCAN single point, 23 runs: from 23 s (64 atoms, 49 k-points, cell with vacuum) to 16 min (192 atoms, 36 k-points, cell with vacuum) on 16 vCPUs (AMD EPYC), summing to 1.8 h.", "r²SCAN single point, 3 runs (32 atoms): from 15 s (49 k-points) to 35 s (70 k-points) on 4 vCPUs (AMD EPYC), summing to 83 s.", "HSE06 single point (32 atoms, 64 k-points): 35 s on 16 vCPUs (AMD EPYC).", "r²SCAN single point with band energies, 2 runs (32 atoms, bands at 1 k-point): 16 s (64 k-points) and 16 s (49 k-points) on 4 vCPUs (AMD EPYC).", "HSE06 single point, 3 runs (128 atoms, 7 k-points, cell with vacuum): 1.8 to 6.6 h each on 32 vCPUs (AMD EPYC), summing to 13 h.", "HSE06 single point, with its SCF unconverged, 2 runs (128 atoms, 7 k-points, cell with vacuum): 17 to 24 min each on 32 vCPUs (AMD EPYC).", "Together these used 487 vCPU-hours.", "These runs were for 6 cuts of its faces together."]}}